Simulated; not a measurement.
{"formula": "RbHo(SeO4)2", "space_group": "P-3", "property": "relaxed structure and formation energy", "method": {"name": "r²SCAN", "program": "our DFT code", "known_error": "On compounds of trivalent lanthanides with 4f in the core in our tests, it missed measured volumes by 1.5% and five formation enthalpies by 0.1 eV per atom on average. Its competing phases and elements may have used any of our builds. Put on one zero, their energies agreed within 0.13 meV per atom in nine of ten, but about one magnetic run in fifty ended in another state."}, "notes": ["A learned potential took the relaxation's first steps, and DFT finished it. No distortion of lower symmetry was looked for, except any that an order of spins or orbitals brings, so the crystal may be unstable against one.", "The hull is built from a list of measured and predicted phases of these elements, in the same method. Most of those were relaxed by a learned potential and then loosely by DFT, which in a few left the potential's cell as it was.", "A label such as O1 counts that element's sites, in the structure's order.", "Our list of phases has no other structure of this formula, so none was compared.", "Ho is calculated as trivalent, with its 4f electrons held in the core, so their moment and levels are left out. Its PAW file is pslibrary's, regenerated with an added f projector that was set by agreement with VASP.", "Holding 4f in the core leaves false steps in formation energy from one lanthanide to the next. In our tests against measurement, and relative to La₂O₃, the sesquioxides in plain r²SCAN are bound too weakly by 0.4 eV for each Pr, 0.25 for Nd and 0.1 for Sm, and too strongly by up to 0.1 for Tb to Er and 0.2 for Tm. Gd's and Lu's, with 4f in the valence, are 0.15 and 0.2 too weak on that scale. The steps are smaller in alloys. The energy above the hull mostly cancels these steps. A frozen 4f shell overstates the lanthanides' contraction. In our r²SCAN tests against measured cells, insulators' volumes were typically 2% too large with Pr or Nd and 1 to 2% too small with Dy to Tm, against 0.5% too large with Y, La or Lu.", "The gap in r²SCAN is usually too narrow, but the 4f levels that are left out, above all Pr's and Tb's, can really lie inside a wide gap, and make the real one narrower still."], "structure": {"cell": {"a": 5.388, "c": 8.444}, "sites": [["Rb", "1a", 0, 0, 0], ["Ho", "1b", 0, 0, 0.5], ["Se", "2d", "1/3", "2/3", 0.2686], ["O", "2d", "1/3", "2/3", 0.0776], ["O", "6g", 0.0775, 0.3566, 0.3374]], "relaxed_in": "r²SCAN", "before_relaxation": {"source": "a calculated one from the Alexandria database", "space_group": "P-3", "cell": {"a": 5.505, "c": 8.699}, "sites": [["Rb", "1a", 0, 0, 0], ["Ho", "1b", 0, 0, 0.5], ["Se", "2d", "1/3", "2/3", 0.2738], ["O", "2d", "1/3", "2/3", 0.0849], ["O", "6g", 0.0859, 0.3537, 0.3408]]}}, "values": {"formation_energy_eV_per_atom": -1.703, "energy_above_hull_meV_per_atom": 0, "band_gap_eV": 4.88, "gap_is_direct": true, "least_direct_gap_eV": 4.88, "density_g_per_cm3": 4.2, "volume_Å3_per_atom": 17.69, "magnetic_order_without_4f_moments": "none", "dimensions_of_bonding": 3, "is_polar": false, "nearest_neighbours_Å": {"Se–O": 1.61, "Ho–O": 2.22, "Rb–O": 3.18}, "neighbours": {"Rb": "12 O (6 at 3.18 and 6 at 3.34 Å) [distorted RbO₁₂ cuboctahedron]", "Ho": "6 O at 2.22 Å [HoO₆ octahedron, angles 86 to 94°]", "Se": "4 O (1 at 1.61 and 3 at 1.65 Å) [SeO₄ tetrahedron]", "O1": "1 Se at 1.61 Å and 3 Rb at 3.18 Å", "O2": "1 Se at 1.65 Å, 1 Ho at 2.22 Å and 1 Rb at 3.34 Å"}, "lowest_mixture_of_other_formulas": [{"formula": "Ho2(SeO4)3", "space_group": "R-3c", "share_of_atoms": 0.708, "formation_energy_eV_per_atom": -1.739, "structure_is_from": "the Materials Project"}, {"formula": "Rb2SeO4", "space_group": "Pnma", "share_of_atoms": 0.292, "formation_energy_eV_per_atom": -1.547, "structure_is_from": "the Materials Project"}], "energy_above_that_mixture_meV_per_atom": -20}, "notes_on_the_results": {"notes": ["Through its 6 O, Ho shares corners with 6 Se. Through its 4 O, Se shares corners with 3 Ho. That count leaves out Rb.", "The formation energy is relative to bcc Rb, hcp Ho (taken without spin, though weak 5d moments would lower that metal by about 20 meV per atom in r²SCAN with 4f frozen), trigonal Se and O₂ molecules.", "The relaxed crystal is itself among the listed phases, one from Alexandria.", "No moments survive from a start with parallel spins.", "The band gap is direct, at Γ."]}, "run_times": {"relaxation_and_ground_state": ["The learned potential PET-OMat, first guess at the structure, which DFT may not use (12 atoms): 14 s on 4 vCPUs (AMD EPYC).", "Our DFT code, r²SCAN single point, 2 runs (12 atoms): 14 s (48 k-points, spin-polarised) and 36 s (192 k-points) on 4 vCPUs (Intel Xeon).", "Our DFT code, r²SCAN relaxation (12 atoms, 48 k-points, 7 steps): 19 s on 4 vCPUs (Intel Xeon).", "Our DFT code, r²SCAN single point with band energies, 2 runs (12 atoms, 48 k-points): 13 s (bands at 32 k-points) and 14 s (bands at 52 k-points) on 4 vCPUs (Intel Xeon).", "Together these used 7.3 vCPU-minutes."]}}